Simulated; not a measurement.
{"formula": "La3Ni4Ge4", "space_group": "Immm", "property": "electric field gradients and quadrupole couplings", "method": {"name": "r²SCAN", "program": "our DFT code", "known_error": "In our tests on 74 crystals, 83 quadrupole couplings of various elements lay typically 10% from the measured ones, and within 25% four times in five, though small ones can be far off."}, "notes": ["The gradients are for atoms at rest. Vzz is the tensor's principal value of largest size. A coupling is the size of eQVzz/h, for the isotope's tabulated quadrupole moment Q (Stone, IAEA, INDC(NDS)-0833, 2021). A site's number counts its element's sites in the structure's order."], "caution": "Some of these results are doubtful; see the notes after them.", "values": {"sites": {"La1": {"Vzz_1e21_V_per_m2": -2.85, "asymmetry": 0.73, "Vzz_axis": "along a", "isotope": "139La", "quadrupole_coupling_size_MHz": 14.2, "highest_NQR_line_MHz": 2.87}, "La2": {"Vzz_1e21_V_per_m2": -5.56, "asymmetry": 0.87, "Vzz_axis": "along a", "isotope": "139La", "quadrupole_coupling_size_MHz": 27.7, "highest_NQR_line_MHz": 5.46}, "Ni1": {"Vzz_1e21_V_per_m2": 0.54, "asymmetry": 0.33, "isotope": "61Ni", "quadrupole_coupling_size_MHz": 2.1, "highest_NQR_line_MHz": 1.07}, "Ni2": {"Vzz_1e21_V_per_m2": 5.42, "asymmetry": 0.55, "isotope": "61Ni", "quadrupole_coupling_size_MHz": 21.2, "highest_NQR_line_MHz": 11.1}, "Ge1": {"Vzz_1e21_V_per_m2": 8.8, "asymmetry": 0.42, "isotope": "73Ge", "quadrupole_coupling_size_MHz": 41.7, "highest_NQR_line_MHz": 6.85}, "Ge2": {"Vzz_1e21_V_per_m2": 0.91, "asymmetry": 0.35, "isotope": "73Ge", "quadrupole_coupling_size_MHz": 4.3, "highest_NQR_line_MHz": 0.71}}}, "structure": {"cell": {"a": 4.232, "b": 4.197, "c": 23.947}, "sites": [["La", "2a", 0, 0, 0], ["La", "4j", 0.5, 0, 0.3489], ["Ni", "4i", 0, 0, 0.2483], ["Ni", "4j", 0.5, 0, 0.0998], ["Ge", "4i", 0, 0, 0.4461], ["Ge", "4j", 0.5, 0, 0.2005]], "relaxed_in": "r²SCAN", "starting_structure": "a calculated one from the Open Quantum Materials Database"}, "ground_state": {"method": "r²SCAN", "program": "our DFT code", "energy_above_hull_meV_per_atom": 0, "magnetic_order": "none"}, "notes_on_the_results": {"notes": ["The gradient at Ni1 and Ni2 is less sure than the known error says. In our repeats of gradients over 0.3 × 10²¹ V/m² that passed our other checks, our DFT code's and VASP's sizes differed by over a quarter at 17 of 48 sites of Ni and 12 of 44 of Ir, against 4% of all others.", "At Ni1, Ni2, Ge1 and Ge2, a coarser mesh of k-points may change the gradient by up to a quarter, or by 0.04 × 10²¹ V/m² where it is small.", "Where the asymmetry is near 1, Vzz's sign and axis say little."]}, "run_times": {"this_property": ["Our DFT code, r²SCAN single point with electric field gradients, 2 runs (11 atoms): 14 s (480 k-points) and 21 s (880 k-points) on 16 vCPUs (AMD EPYC)."]}}